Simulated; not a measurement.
{"formula": "Ta3Br7", "space_group": "Cmce", "property": "band gap", "method": {"name": "HSE06, without phonons or spin–orbit coupling, but for the values that name the coupling", "program": "dft", "known_error": "We have no test on such crystals, and in our tests on other compounds of early transition metals HSE06 was usually wider than the measured gap, mostly an edge of absorption, by 0.4 to 1.0 eV."}, "notes": ["HSE06's band edges were sought on its k-mesh, at points where the ground state's bands lie at or near their edges, and where its own levels pointed to a narrower gap. So a place that symmetry doesn't fix is usually taken from those bands, and is only rough.", "The change that spin–orbit coupling makes to the gap is from HSE06 made self-consistent with it.", "Coordinates of k are in the reciprocal axes of the conventional cell."], "structure": {"cell": {"a": 14.099, "b": 13.248, "c": 11.591}, "sites": [["Ta", "8f", 0, 0.1251, 0.0885], ["Ta", "16g", 0.1046, 0.0581, 0.8923], ["Br", "8d", 0.2558, 0, 0], ["Br", "8e", 0.25, 0.3572, 0.25], ["Br", "8f", 0, 0.1419, 0.7308], ["Br", "16g", 0.1247, 0.0948, 0.2472], ["Br", "16g", 0.1253, 0.2362, 0.9868]], "relaxed_in": "r²SCAN+rVV10", "starting_structure": "a measured one from the Crystallography Open Database"}, "values": {"band_gap_eV": 1.72, "gap_type": "indirect, but nearly direct", "valence_top_at": "Γ", "conduction_bottom_at": "near k = (0.55, 0, 0)", "least_direct_gap_eV": 1.73, "least_direct_gap_at": "near k = (0.55, 0, 0)", "band_gap_with_spin_orbit_eV": 1.65, "least_direct_gap_with_spin_orbit_eV": 1.67}, "ground_state": {"method": "r²SCAN+rVV10", "program": "dft", "energy_above_hull_meV_per_atom": 0, "band_gap_eV": 1.34, "band_gap_with_spin_orbit_eV": 1.27, "magnetic_order": "none"}, "notes_on_the_results": {"notes": ["At their nearest, the two edges' k-points lie 0.24 Å⁻¹ apart."]}, "run_times": {"this_property": ["HSE06 single point with band energies, 2 runs (40 atoms, 4 k-points): 21 s (bands at 1 k-point) and 28 s (bands at 6 k-points) on 32 vCPUs (AMD EPYC).", "HSE06+SOC single point with band energies (40 atoms, 4 k-points, bands at 1 k-point): 1.8 min on 32 vCPUs (AMD EPYC).", "Together these used 83 vCPU-minutes."]}}